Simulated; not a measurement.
{"formula": "VPd6In", "space_group": "P4/mmm", "property": "electric field gradients and quadrupole couplings", "method": {"name": "r²SCAN", "program": "our DFT code", "known_error": "In our tests on 74 crystals, none a known magnet or with a U, 83 quadrupole couplings lay typically 10% from the measured ones, but small ones can be far off, and in four salts with nearly degenerate d orbitals Fe's Mössbauer splittings were mostly 1.6 to 3 times too large."}, "notes": ["The gradients are for atoms at rest. Vzz is the tensor's principal value of largest size. A coupling is the size of eQVzz/h, for the isotope's tabulated quadrupole moment Q (Stone, IAEA, INDC(NDS)-0833, 2021). A site's number counts its element's sites in the structure's order.", "Spin–orbit coupling is left out, which can move the gradients at and beside In. In our tests it moved some heavy elements' by next to nothing, and Bi's in Bi₂Se₃ by over half.", "The gradients are those of the magnetic state, whose order, uneven filling of the orbitals or slight distortion can give a site a gradient or an asymmetry that the structure's symmetry forbids. Where it makes a site's atoms differ, the largest is given. An NQR line leaves out the hyperfine field of that order, which would split it.", "The remaining notes are on the crystal's structure and ground state.", "r²SCAN can give a metal moments that are too large, or that the real one lacks, and can choose the wrong order."], "caution": "Some of these results are doubtful; see the notes after them.", "values": {"sites": {"V": {"Vzz_1e21_V_per_m2": -1.87, "asymmetry": 0.0, "isotope": "51V", "quadrupole_coupling_size_MHz": 2.35, "highest_NQR_line_MHz": 0.504}, "Pd1": {"Vzz_1e21_V_per_m2": -8.55, "asymmetry": 0.0, "isotope": "105Pd", "quadrupole_coupling_size_MHz": 136, "highest_NQR_line_MHz": 40.9}, "Pd2": {"Vzz_1e21_V_per_m2": -5.89, "asymmetry": 0.0, "isotope": "105Pd", "quadrupole_coupling_size_MHz": 94.0, "highest_NQR_line_MHz": 28.2}, "Pd3": {"Vzz_1e21_V_per_m2": -6.7, "asymmetry": 0.1, "isotope": "105Pd", "quadrupole_coupling_size_MHz": 107, "highest_NQR_line_MHz": 32.0}, "In": {"Vzz_1e21_V_per_m2": 1.98, "asymmetry": 0.0, "Vzz_axis": "along c", "isotope": "115In", "quadrupole_coupling_size_MHz": 36.9, "highest_NQR_line_MHz": 6.15}}}, "structure": {"cell": {"a": 3.926, "c": 7.909}, "sites": [["V", "1a", 0, 0, 0], ["Pd", "1c", 0.5, 0.5, 0], ["Pd", "1d", 0.5, 0.5, 0.5], ["Pd", "4i", 0, 0.5, 0.2381], ["In", "1b", 0, 0, 0.5]], "relaxed_in": "r²SCAN", "starting_structure": "a calculated one from the Alexandria database"}, "ground_state": {"method": "r²SCAN", "program": "our DFT code", "energy_above_hull_meV_per_atom": 0, "magnetic_order": "antiferromagnetic"}, "notes_on_the_results": {"notes": ["By Löwdin's projections, In's p orbital along the axis of Vzz holds 0.70 electrons, and the two across it 0.67 each on average. These counts move charge from anions to cations, so they compare only between sites with like neighbours, and to about 0.03 electron. In our tests an imbalance of under 0.2 electron followed the gradient poorly.", "The gradient at Pd1, Pd2 and Pd3 is what is left of large parts that cancel. In our repeats of gradients over 0.3 × 10²¹ V/m² that passed our other checks, our DFT code's and VASP's sizes differed by over a quarter at 3 of 36 sites of Pd and 12 of 55 of Pt.", "At V, Pd1, Pd2 and Pd3, a coarser mesh of k-points may change the gradient by up to a quarter, or by 0.04 × 10²¹ V/m² where it is small."]}, "run_times": {"this_property": ["Our DFT code, r²SCAN single point with electric field gradients, 2 runs (16 atoms, spin-polarised): 45 s (392 k-points) and 71 s (800 k-points) on 16 vCPUs (AMD EPYC).", "Our DFT code, r²SCAN single point (16 atoms, 392 k-points, spin-polarised): 53 s on 16 vCPUs (AMD EPYC).", "Together these used 45 vCPU-minutes."]}}